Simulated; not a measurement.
{"material": "amorphous Zn₅₃Sn₃₀Si₁₇ oxide", "nominal_atomic_percent": {"O": 59.51, "Si": 6.88, "Sn": 12.15, "Zn": 21.46}, "how_its_cells_were_made": "The learned potential PET-MAD-S 1.6 cooled 6 melts of about 100 atoms (starting temperature 2900 to 3800 K) at 63 to 83 K/ps, with its pressure corrected to DFT's, to 45% of their starting temperature, and then to 300 K in a few ps. VASP, in r²SCAN+rVV10 without spin, then relaxed each glass's atoms and volume at 0 K. Springs kept the hot anions from pairing. So fast a quench leaves more disorder than a real glass has, and the composition may really crystallise or unmix.", "cell": "Number 6 of 6. One cell's values scatter about the glass's.", "atoms_in_the_cell": {"O": 60, "Si": 6, "Sn": 13, "Zn": 22}, "structure": {"method": "A learned potential's quench, last relaxed in r²SCAN+rVV10 by our DFT code.", "cubic_cell_side_angstrom": 10.6, "positions_angstrom": {"O": [[8.04, 7.58, 6.96], [7.51, 3.68, 2.49], [3.1, 0.67, 3.46], [2.92, 8.42, 5.39], [0.76, 9.3, 2.76], [9.55, 3.42, 0.12], [2.33, 6.82, 1.7], [6.57, 4.47, 9.78], [3.5, 6.61, 7.73], [7.82, 2.49, 4.99], [10.06, 3.61, 3.69], [2.42, 3.14, 4.07], [1.63, 5.59, 3.84], [8.05, 7.95, 9.75], [8.06, 6.19, 4.13], [2.96, 0.03, 0.7], [3.42, 4.78, 9.97], [0.13, 1.37, 2.2], [5.88, 6.82, 1.72], [3.78, 7.78, 10.17], [9.0, 10.15, 8.52], [6.66, 4.97, 6.63], [5.79, 0.26, 4.01], [0.06, 8.2, 7.69], [3.86, 0.68, 6.3], [5.18, 3.19, 4.39], [4.57, 4.45, 1.58], [2.58, 2.79, 0.95], [8.42, 8.49, 3.08], [6.05, 10.31, 9.43], [1.33, 9.47, 9.87], [4.34, 5.87, 4.57], [2.86, 0.95, 8.73], [8.17, 1.12, 2.34], [0.84, 4.33, 8.99], [5.95, 8.21, 4.89], [0.64, 2.54, 6.33], [6.28, 9.54, 1.44], [1.35, 5.61, 6.53], [6.38, 10.16, 6.79], [9.66, 4.78, 5.99], [10.3, 6.78, 2.64], [4.03, 9.18, 7.88], [3.68, 8.79, 2.76], [4.83, 2.57, 10.18], [3.4, 3.72, 6.84], [5.85, 7.43, 8.47], [8.86, 2.26, 7.54], [1.09, 10.56, 5.57], [9.15, 9.52, 0.82], [9.09, 5.48, 8.54], [0.62, 1.3, 9.93], [9.07, 10.44, 4.81], [0.26, 7.12, 10.33], [8.3, 6.08, 0.98], [0.63, 4.82, 1.34], [5.45, 1.59, 1.77], [10.09, 7.62, 5.1], [7.48, 2.0, 10.13], [5.91, 2.36, 7.99]], "Si": [[3.86, 3.57, 0.39], [1.1, 6.02, 2.35], [9.25, 7.23, 3.76], [4.25, 7.76, 8.63], [1.98, 0.37, 10.01], [6.28, 2.9, 9.52]], "Sn": [[9.86, 6.57, 6.91], [0.9, 4.09, 5.05], [4.6, 10.46, 2.23], [6.56, 2.05, 3.42], [9.85, 5.47, 10.46], [9.62, 10.27, 2.68], [7.53, 8.0, 1.15], [9.33, 2.83, 2.01], [7.21, 9.04, 8.25], [4.83, 0.52, 8.06], [2.55, 4.92, 8.13], [2.13, 9.62, 4.1], [10.05, 8.78, 9.62]], "Zn": [[3.81, 1.93, 4.91], [10.08, 3.7, 7.72], [10.29, 9.39, 6.15], [4.98, 7.39, 3.42], [6.82, 6.7, 5.66], [4.91, 4.51, 5.98], [9.18, 1.37, 9.24], [1.91, 1.93, 2.57], [8.37, 4.34, 4.46], [4.08, 6.36, 0.81], [6.85, 0.52, 0.54], [0.99, 3.12, 10.52], [2.31, 8.55, 0.79], [6.67, 4.99, 1.28], [3.83, 4.39, 3.41], [7.06, 5.84, 8.45], [7.24, 3.04, 6.75], [7.16, 9.8, 4.91], [4.62, 9.21, 5.95], [2.73, 6.57, 5.47], [1.99, 1.16, 6.86], [9.51, 1.54, 5.75]]}}, "density": {"method": "The volume that VASP's r²SCAN+rVV10 gave after the learned potential's quench.", "known_error": "It was 4% from the measured density (root mean square) in 45 oxide glasses and dense films.", "g_per_cm3": 5.73}, "thermal_conductivity": {"method": "Calculated by the harmonic theory of Allen and Feldman, in r²SCAN+rVV10 without spin, by our plane-wave PAW DFT code. That relaxed the cell's atoms again at its volume, to 0.003 eV/Å, and found its force constants by perturbation theory, at 500 eV and Γ. They were interpolated to 4×4×4 wavevectors, with the long-ranged forces of the Born charges. A mode's diffusivity sums its couplings to the others by the heat flux, and we gave that sum's delta function a Gaussian's standard deviation of 1.1 meV, which is four spacings of the lower half of the modes. The modes have Bose–Einstein statistics, and the structure is frozen at every temperature. Anharmonicity, the long free paths of sound waves, any electrons' heat and a film's interfaces are left out.", "known_error": "It usually reads low, and it failed its check on films. For about 55 bulk oxide glasses at room temperature, it gave a median 0.8 of the measured value, and 0.65 to 1.1 for eight in ten. About a quarter of those were measured as diffusivities, which we multiplied by our own heat capacities. For 19 oxide and nitride films the median was 0.8 too, but that range was 0.5 to 1.6, and it predicted the changes between one laboratory's films no better than assuming none. In–Zn and In–Ga–Zn oxides read 0.45 to 0.75, and no oxide of Hf or Zr could be checked. Other temperatures are nearly unchecked, and the cold values can be much lower still, as Si₃N₄'s was at 100 K.", "at_300_k_w_per_m_k": 0.807, "along_x_y_and_z_at_300_k_w_per_m_k": [0.797, 0.855, 0.77], "by_temperature_w_per_m_k": {"100 K": 0.452, "150 K": 0.597, "200 K": 0.694, "250 K": 0.761, "300 K": 0.807, "400 K": 0.864, "500 K": 0.895, "600 K": 0.913}}, "dielectric_response": {"method": "Perturbation theory in r²SCAN+rVV10 by our DFT code, on a shifted 2×2×2 mesh, with the ions' part from the harmonic modes at Γ. One soft mode can dominate that part in a cell.", "known_error": "These weren't themselves checked against measurements. In 356 oxide cells both constants were a median 2% above those of a method in VASP, whose static constant erred by about 25% against measured oxides. That one was 1.6 to 1.8 times too high for five of nine films with much La or Zr, and only 0.4 to 0.6 of the four highest measured constants, those of Nb₂O₅, SrTa₂O₆, LaLuO₃ and a bismuth borate.", "electronic_dielectric_constant": 3.92, "static_dielectric_constant": 12.9, "mean_born_charges_e": {"O": -2.01, "Si": 3.4, "Sn": 3.97, "Zn": 2.2}}, "run_times": ["r²SCAN+rVV10 relaxation, perturbation theory with a field and Allen–Feldman sums in our DFT code (101 atoms): 576 s on 16 vCPUs (AMD EPYC)."]}